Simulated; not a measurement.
{"title": "On YF₃(010) with one added YF₃ unit, one Y atom takes 1 acac in exchange for the surface's halide", "sort": "ligand exchange", "process": "A model of a step in thermal atomic layer etching. Materials and reagents are varied systematically, so this pair needn't be a known or workable etch.", "surface": "YF₃(010) with one added YF₃ unit. The reacting atom is the added Y. It starts with 6 F as neighbours, of which 1 F is terminal.", "notation": "Each energy is that of its equation's right side less the left, so it's negative where energy is released. What isn't in square brackets is a gas. acac is acetylacetonate.", "series": [{"series": "On fluorides and fluorinated surfaces, a metal atom takes 1 acac in exchange for the surface's halide", "what_changes": "the surface", "here": "YF₃(010) with one added YF₃ unit"}, {"series": "On YF₃(010) with one added YF₃ unit, one Y atom takes 1 of an anionic ligand in exchange for the surface's halide", "what_changes": "the ligand", "here": "acac"}, {"series": "On YF₃(010) with one added YF₃ unit, one Y atom takes one acac after another", "what_changes": "their number", "here": 1}], "method": {"slab": "The slab was cut from the crystal, at r²SCAN+rVV10's lattice, as a stoichiometric and nonpolar one whose ending the learned potential PET-MAD chose. Both its sides were relaxed in r²SCAN+rVV10 before its lowest atoms were held. One formula unit was then put on top, in the lowest place that the potential found, as a model of a rough surface. For this record DFT relaxed all but the 36 held atoms of the slab's 148 (Y₃₇F₁₁₁), in a periodic cell of 13.02 by 13.46 Å at 71° (1.66 nm²) that is 32.5 Å high.", "dft": "Plane-wave PAW DFT in our DFT code, with a cutoff of 570 eV (around which the plane waves fade out), the Γ point alone, Gaussian smearing of 0.02 eV and a dipole correction. Each gas is one molecule in a box, at the same cutoff. Structures were converged on r²SCAN+rVV10's own forces, to 0.03 eV/Å unless a doubt says otherwise, by our optimiser, in which a learned potential only chooses the next point. Each energy is then a single point with a search for lower electronic states, magnetic ones included. The values in HSE06-D3(BJ), rev-vdW-DF2, RPBE and ωB97M-V are such single points on r²SCAN+rVV10's structures, and not those methods' own minima or saddles. RPBE has no dispersion term, so can put a state that dispersion binds, as it does a large adsorbed molecule, far too high.", "search": "Each changed surface was searched with the potential PET-MAD-S 1.6, learned from r²SCAN without spin, with D3(BJ) added, in 144 to 480 relaxations from random starts, short hot dynamics, ligands placed anew and hops of anions. Only forms in which every ligand is whole and bonded to the reacting atom, and no other metal atom has moved by over 1.6 Å, were counted. Those counts include a deeper search, from new starts and with more moves of anions, for the surface without its Y atom and 3 F. The vacancy was also searched without the limit on moves, which gained 0.1 eV at most. Molecules' shapes and spins were searched with the learned potential OrbMol-v2. DFT relaxed the lowest one or few of each, and its own lowest is given. A lower form may exist.", "crystal": "The bulk crystal is YF₃ in the space group Pnma, relaxed in r²SCAN+rVV10, with a 4×3×5 mesh of k-points."}, "known_errors": ["This sort missed our check against the temperatures at which chlorosilanes and TiCl₄ begin to etch fluoride powders, which tests only an order. Over 17 cases, the energy of an atom's whole removal from one flat face in r²SCAN+rVV10 put 28 of 38 like pairs (74%) in the measured order, where the mark was 75% and chance gives 50%. Those cases rest on seven slabs, and no other ligand or sort of surface was tested.", "A search with twice the effort and another seed led DFT to a form of one of the changed surfaces over 0.1 eV lower in 11 of 46 repeated cases (by up to 1.33 eV). Those repeats were made without any deeper search. On halides, slabs with 1.5 to 2.1 times the atoms changed 12 cases' energies by 0.076 eV on average (2.1% of their mean size), and by at most 0.22. VASP, on the same structures and where it found the same total moments, changed 26 cases' energies by 0.035 eV on average (1.3% of their mean size), and by at most 0.18. A finer k-mesh changed 24 cases' energies by 0.007 eV on average (0.2% of their mean size), and by at most 0.08.", "With two or more ligands on the atom, one search alone can miss a far lower form. ", "Molecules and crystals passed our check of the changes between like cases, against measured or tabulated enthalpies, which include the vibrations that these energies lack. r²SCAN+rVV10's mean errors, with their shares of the enthalpies' mean size, were 0.17 eV (5%) for 19 sublimations of halides, 0.10 eV (9%) for 13 gaseous dimers and adducts, 0.31 eV (33%) for 9 gas reactions that each exchange two to four F for Cl (half of it from InF₃ alone) and 0.33 eV (35%) for 4 reactions that form gaseous acetylacetonates. In the first two groups its values mostly lie above the enthalpies. On r²SCAN+rVV10's structures the four shares were 4, 8, 50 and 52% in HSE06-D3(BJ); 11, 10, 39 and 46% in rev-vdW-DF2; 43, 42, 41 and 53% in RPBE; 4, 5, 35 and 24% in ωB97M-V.", "Energies are electronic ones, extrapolated to no smearing, with no zero-point, thermal or entropy terms and no spin–orbit coupling. They hold for this slab and coverage, and the slab's size wasn't varied for this case.", "These are differences between minima. No barrier was calculated, nor any decomposition of the ligands, and each gas is the one written molecule, though some would condense or form larger ones."], "values": [{"quantity": "energy to take up the last ligand from its acid", "definition": "[the starting surface] + Hacac → [the surface with 1 acac on its Y atom and 1 F fewer] + HF", "eV": {"r²SCAN+rVV10": -0.47, "HSE06-D3(BJ)": -0.48, "rev-vdW-DF2": -0.33, "RPBE": 0.03, "ωB97M-V": -0.55}, "agreement": "The 4 methods with dispersion agree on the sign, and span 0.22 eV, or 47% of r²SCAN+rVV10's value."}, {"quantity": "energy for the atom to leave with its ligands", "definition": "[the surface with 1 acac on its Y atom and 1 F fewer] → [the surface without its Y atom and 3 F] + YF₂(acac)", "eV": {"r²SCAN+rVV10": 3.14, "HSE06-D3(BJ)": 2.95, "rev-vdW-DF2": 2.58, "RPBE": 1.27, "ωB97M-V": 3.08}, "agreement": "The 4 methods with dispersion agree on the sign, and span 0.56 eV, or 18% of r²SCAN+rVV10's value. RPBE, without dispersion, has the same sign as r²SCAN+rVV10."}, {"quantity": "energy for the atom to leave as its plain halide", "definition": "[the starting surface] → [the surface without its Y atom and 3 F] + YF₃", "eV": {"r²SCAN+rVV10": 3.49, "HSE06-D3(BJ)": 3.33, "rev-vdW-DF2": 3.0, "RPBE": 1.92, "ωB97M-V": 3.41}, "agreement": "The 4 methods with dispersion agree on the sign, and span 0.49 eV, or 14% of r²SCAN+rVV10's value. RPBE, without dispersion, has the same sign as r²SCAN+rVV10."}, {"quantity": "energy of the whole removal from this site", "definition": "[the starting surface] + Hacac → [the surface without its Y atom and 3 F] + YF₂(acac) + HF", "eV": {"r²SCAN+rVV10": 2.67, "HSE06-D3(BJ)": 2.47, "rev-vdW-DF2": 2.25, "RPBE": 1.3, "ωB97M-V": 2.53}, "agreement": "The 4 methods with dispersion agree on the sign, and span 0.42 eV, or 16% of r²SCAN+rVV10's value. RPBE, without dispersion, has the same sign as r²SCAN+rVV10."}, {"quantity": "energy of the whole removal from the bulk crystal", "definition": "[one Y atom's share of the bulk crystal] + Hacac → YF₂(acac) + HF", "eV": {"r²SCAN+rVV10": 3.99, "HSE06-D3(BJ)": 3.64, "rev-vdW-DF2": 3.37, "RPBE": 2.01, "ωB97M-V": 3.93}, "agreement": "The 4 methods with dispersion agree on the sign, and span 0.62 eV, or 16% of r²SCAN+rVV10's value. RPBE, without dispersion, has the same sign as r²SCAN+rVV10."}, {"quantity": "energy to take up the last ligand from another reagent", "definition": "[the starting surface] + Sn(acac)₂ → [the surface with 1 acac on its Y atom and 1 F fewer] + SnF(acac)", "eV": {"r²SCAN+rVV10": -0.7, "HSE06-D3(BJ)": -0.71, "rev-vdW-DF2": -0.59, "RPBE": -0.53, "ωB97M-V": -0.7}, "agreement": "The 4 methods with dispersion agree on the sign, and span 0.12 eV, or 17% of r²SCAN+rVV10's value. RPBE, without dispersion, has the same sign as r²SCAN+rVV10."}, {"quantity": "energy of the whole removal from this site by that reagent", "definition": "[the starting surface] + Sn(acac)₂ → [the surface without its Y atom and 3 F] + YF₂(acac) + SnF(acac)", "eV": {"r²SCAN+rVV10": 2.44, "HSE06-D3(BJ)": 2.24, "rev-vdW-DF2": 1.99, "RPBE": 0.74, "ωB97M-V": 2.38}, "agreement": "The 4 methods with dispersion agree on the sign, and span 0.45 eV, or 18% of r²SCAN+rVV10's value. RPBE, without dispersion, has the same sign as r²SCAN+rVV10."}], "states": {"about": "All of these are r²SCAN+rVV10's, unless a key names another method. An atom's number is its place in the cell, and a bonded neighbour is any atom within about 1.3 times the sum of the covalent radii. A slab's gap and edges are those of the whole thin slab at its k-points, surface states and underside included, so they aren't the material's own. Where a molecule has no bound empty level, its LUMO is a state of its box. The dipole is the whole cell's, and is positive where its positive end is on top. Numbers differ from state to state. Positions are those of the reacting atom, its ligands and their bonded neighbours, or of the atoms around a vacancy, with the vacuum along +z.", "each": [{"state": "the starting surface", "formula": "Y₃₇F₁₁₁", "bonded_neighbours_Å": {"Y145": "F146 1.98, F148 2.11, F147 2.16, F130 2.22, F131 2.37, F105 2.49"}, "bonds_that_tie_it_to_the_surface_Å": {"Y145": [2.11, 2.16, 2.22, 2.37, 2.49]}, "bader_charges_e": {"Y145": 2.36}, "gap_eV": {"r²SCAN+rVV10": 7.2, "HSE06-D3(BJ)": 8.52}, "band_edges_from_the_vacuum_eV": {"r²SCAN+rVV10": {"highest_filled": -9.33, "lowest_empty": -2.13}, "HSE06-D3(BJ)": {"highest_filled": -10.44, "lowest_empty": -1.92}}, "dipole_e_Å": -0.48, "positions_Å": "F105 6.87 3.29 14.33; F130 4.60 3.50 15.76; F131 5.82 1.09 15.51; Y145 6.50 2.97 16.78; F146 6.09 2.66 18.69; F147 6.69 5.06 16.26; F148 8.32 2.03 16.26"}, {"state": "the surface with 1 acac on its Y atom and 1 F fewer", "formula": "Y₃₇C₅H₇O₂F₁₁₀", "other_starts_relaxed_by_dft_lie_higher_by_eV": [0.0, 0.0, 0.21], "bonded_neighbours_Å": {"Y145": "F147 2.12, F146 2.15, F130 2.30, F131 2.42, F105 2.47, O154 2.19, O148 2.23"}, "bonds_that_tie_it_to_the_surface_Å": {"Y145": [2.12, 2.15, 2.3, 2.42, 2.47]}, "ligands'_bonds_to_metal_atoms_Å": ["acac: O148–Y145 2.23, O154–Y145 2.19"], "rise_from_its_starting_place_Å": -0.02, "bader_charges_e": {"Y145": 2.36, "O148": -1.27, "O154": -1.27, "sum over the ligands": -0.74}, "gap_eV": {"r²SCAN+rVV10": 3.84, "HSE06-D3(BJ)": 4.66}, "band_edges_from_the_vacuum_eV": {"r²SCAN+rVV10": {"highest_filled": -6.04, "lowest_empty": -2.19}, "HSE06-D3(BJ)": {"highest_filled": -6.51, "lowest_empty": -1.85}}, "dipole_e_Å": 0.6, "positions_Å": "F105 6.99 3.33 14.33; F130 4.80 3.86 15.48; F131 5.84 1.17 15.43; Y145 6.55 3.07 16.75; F146 6.85 5.14 16.27; F147 8.31 2.00 16.27; O148 4.75 2.24 17.77; C149 4.36 2.15 18.98; C150 3.00 1.55 19.18; C151 5.12 2.57 20.08; C152 6.39 3.13 19.99; C153 7.13 3.53 21.22; O154 7.00 3.33 18.88; H155 2.27 2.13 18.62; H156 2.71 1.51 20.23; H157 2.99 0.54 18.76; H158 4.69 2.44 21.07; H159 6.56 3.35 22.13; H160 7.39 4.59 21.15; H161 8.07 2.98 21.27"}, {"state": "Hacac", "formula": "C₅H₈O₂", "bonded_neighbours_Å": {"H1": "O8 1.03"}, "bader_charges_e": {"H1": 0.65, "O8": -1.2}}, {"state": "HF", "formula": "HF", "bonded_neighbours_Å": {"H1": "F2 0.92"}, "bader_charges_e": {"H1": 0.72, "F2": -0.72}}, {"state": "the surface without its Y atom and 3 F", "formula": "Y₃₆F₁₀₈", "bonded_neighbours_Å": {"F130": "Y32 2.22, Y31 2.22", "F131": "Y10 2.22, Y32 2.22", "F105": "Y28 2.27, Y31 2.39, Y32 2.46", "Y28": "8 F at 2.22 to 2.46", "Y31": "8 F at 2.22 to 2.45"}, "gap_eV": {"r²SCAN+rVV10": 7.86, "HSE06-D3(BJ)": 9.2}, "dipole_e_Å": 0.0, "positions_Å": "Y28 9.03 2.39 14.11; Y31 6.16 5.57 14.11; F105 6.96 3.32 14.15; F130 4.95 4.20 15.37; F131 5.91 1.01 15.37"}, {"state": "YF₂(acac)", "formula": "YC₅H₇O₂F₂", "bonded_neighbours_Å": {"Y1": "F3 2.00, F2 2.00, O10 2.20, O4 2.20"}, "bader_charges_e": {"Y1": 2.3, "F2": -0.78, "F3": -0.78, "O4": -1.28, "O10": -1.28}, "homo_lumo_gap_eV": {"r²SCAN+rVV10": 3.74, "HSE06-D3(BJ)": 4.56}, "positions_Å": "Y1 10.35 11.42 8.16; F2 11.13 12.78 9.41; F3 10.06 11.97 6.26; O4 11.24 9.42 8.37; C5 10.79 8.30 8.79; C6 11.76 7.15 8.76; C7 9.49 8.10 9.27; C8 8.50 9.08 9.36; C9 7.14 8.73 9.90; O10 8.66 10.30 9.01; H11 11.32 6.22 9.11; H12 12.63 7.40 9.37; H13 12.12 7.02 7.74; H14 9.23 7.10 9.60; H15 7.06 7.68 10.17; H16 6.39 8.97 9.14; H17 6.93 9.35 10.77"}, {"state": "YF₃", "formula": "YF₃", "bonded_neighbours_Å": {"Y1": "F2 1.99, F4 1.99, F3 1.99"}, "bader_charges_e": {"Y1": 2.32, "F4": -0.77}}, {"state": "Sn(acac)₂", "formula": "SnC₁₀H₁₄O₄", "bonded_neighbours_Å": {"Sn1": "O8 2.15, O22 2.15, O2 2.26, O16 2.26"}, "bader_charges_e": {"Sn1": 1.45, "O22": -1.25}}, {"state": "SnF(acac)", "formula": "SnC₅H₇O₂F", "bonded_neighbours_Å": {"Sn1": "F2 1.96, O9 2.13, O3 2.13"}, "bader_charges_e": {"Sn1": 1.44, "F2": -0.76, "O9": -1.25}}]}, "run_times": ["r²SCAN+rVV10 relaxation in our DFT code, with the learned potential PET-MAD choosing the steps, 7 runs (144 to 161 atoms): 86 to 817 s each on 16 vCPUs (Intel Xeon).", "r²SCAN+rVV10 single point in our DFT code, with a search for lower electronic states, 7 runs (144 to 161 atoms): 148 to 505 s each on 16 vCPUs (AMD EPYC, AMD EPYC 9755, Intel Xeon).", "search for low forms with the learned potential PET-MAD and D3(BJ), 6 runs (144 to 161 atoms): 3,026 to 6,171 s each on 16 vCPUs (AMD EPYC, Intel Xeon).", "rev-vdW-DF2 single point in our DFT code, with a search for lower electronic states, 4 runs (144 to 161 atoms): 72 to 351 s each on 16 vCPUs (AMD EPYC, Intel Xeon).", "RPBE single point in our DFT code, with a search for lower electronic states, 4 runs (144 to 161 atoms): 53 to 310 s each on 16 vCPUs (AMD EPYC, Intel Xeon).", "HSE06-D3(BJ) single point in our DFT code, with a search for lower electronic states, 4 runs (144 to 161 atoms): 21 to 27 s each on one H100.", "ωB97M-V single point in our DFT code, with a search for lower electronic states, 4 runs (144 to 161 atoms): 54 to 96 s each on one H100.", "search for a molecule's low forms with the learned potential OrbMol-v2, 6 runs (2 to 29 atoms): 13 to 932 s each on 8 vCPUs (AMD EPYC, Intel Xeon).", "r²SCAN+rVV10 relaxation of a molecule in our DFT code, with the learned potential OrbMol-v2 choosing the steps, 6 runs (2 to 29 atoms): 12 to 823 s each on 16 vCPUs (AMD EPYC, Intel Xeon).", "r²SCAN+rVV10 single point of a molecule in our DFT code, with a search for lower electronic states, 4 runs (2 to 16 atoms): 32 to 53 s each on 8 vCPUs (AMD EPYC).", "rev-vdW-DF2 single point of a molecule in our DFT code, with a search for lower electronic states, 4 runs (2 to 16 atoms): 18 to 34 s each on 8 vCPUs (AMD EPYC).", "RPBE single point of a molecule in our DFT code, with a search for lower electronic states, 4 runs (2 to 16 atoms): 9 to 20 s each on 8 vCPUs (AMD EPYC).", "HSE06-D3(BJ) single point of a molecule in our DFT code, with a search for lower electronic states, 3 runs (15 to 29 atoms): 13 to 19 s each on one H200.", "ωB97M-V single point of a molecule in our DFT code, with a search for lower electronic states, 3 runs (15 to 29 atoms): 21 to 29 s each on one H200.", "HSE06-D3(BJ) single point of a molecule in our DFT code, with a search for lower electronic states, 2 runs (2 to 4 atoms): 19 to 25 s each on 8 vCPUs (AMD EPYC).", "ωB97M-V single point of a molecule in our DFT code, with a search for lower electronic states, 2 runs (2 to 4 atoms): 66 to 103 s each on 8 vCPUs (AMD EPYC).", "r²SCAN+rVV10 single point of a molecule in our DFT code, with a search for lower electronic states, 2 runs (17 to 29 atoms): 47 to 74 s each on 16 vCPUs (AMD EPYC).", "rev-vdW-DF2 single point of a molecule in our DFT code, with a search for lower electronic states, 2 runs (17 to 29 atoms): 32 to 38 s each on 16 vCPUs (AMD EPYC, Intel Xeon).", "RPBE single point of a molecule in our DFT code, with a search for lower electronic states, 2 runs (17 to 29 atoms): 17 to 32 s each on 16 vCPUs (AMD EPYC).", "HSE06-D3(BJ) single point of a molecule in our DFT code, with a search for lower electronic states (17 atoms): 62 s on 16 vCPUs (Intel Xeon).", "ωB97M-V single point of a molecule in our DFT code, with a search for lower electronic states (17 atoms): 295 s on 16 vCPUs (Intel Xeon).", "r²SCAN+rVV10 single point of the bulk crystal in our DFT code, with a search for lower electronic states (16 atoms): 11 s on 16 vCPUs (AMD EPYC).", "rev-vdW-DF2 single point of the bulk crystal in our DFT code, with a search for lower electronic states (16 atoms): 7 s on 16 vCPUs (AMD EPYC).", "RPBE single point of the bulk crystal in our DFT code, with a search for lower electronic states (16 atoms): 6 s on 16 vCPUs (AMD EPYC).", "HSE06-D3(BJ) single point of the bulk crystal in our DFT code, with a search for lower electronic states (16 atoms): 19 s on one H100.", "ωB97M-V single point of the bulk crystal in our DFT code, with a search for lower electronic states (16 atoms): 21 s on one H100."]}